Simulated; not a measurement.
{"formula": "IrSn3Ge", "space_group": "C2/m", "property": "relaxed structure and formation energy", "method": {"name": "r²SCAN", "program": "dft", "known_error": "On alloys and other crystals with few anions or none in our tests, it missed measured formation enthalpies by 0.05 eV per atom and volumes by 1.5% on average. Its competing phases and elements may have used any of our builds. Put on one zero, their energies agreed within 0.13 meV per atom in nine of ten, but about one magnetic run in fifty ended in another state."}, "notes": ["A learned potential took the relaxation's first steps, and DFT finished it. No distortion of lower symmetry was looked for, except any that an order of spins or orbitals brings, so the crystal may be unstable against one.", "The values with spin–orbit coupling rest on a further run, with no atom moved. All the others leave it out.", "The hull is built from a list of measured and predicted phases of these elements, in the same method. Most of those were relaxed by a learned potential and then loosely by DFT, which in a few left the potential's cell as it was.", "In our tests the cohesive energies of 22 transition metals missed by 0.4 eV per atom on average, and a compound carries its elements' errors in proportion.", "The states at the Fermi level are averaged over about 0.1 eV.", "A label such as Sn1 counts that element's sites, in the structure's order.", "The formation energy is relative to fcc Ir, grey Sn and diamond Ge.", "Our list of phases has no other structure of this formula, so none was compared.", "r²SCAN puts grey tin, the reference for Sn, about 0.1 eV per atom too far below white tin, the metal (against the real difference in Mehl et al., arXiv:2010.07168). So a metal's formation energy can be about 0.1 eV too high for each Sn atom, as our fit to measured intermetallics also finds, with a wide scatter. That changes its energy above the hull only where elemental Sn is a competing phase."], "values": {"formation_energy_eV_per_atom": -0.048, "energy_above_hull_meV_per_atom": 131, "cohesive_energy_eV_per_atom": 4.21, "band_gap_eV": 0.0, "states_at_fermi_level_per_eV_per_atom": 0.27, "unenhanced_sommerfeld_coefficient_mJ_per_K2_per_mol_of_atoms": 0.63, "density_g_per_cm3": 9.18, "volume_Å3_per_atom": 22.46, "magnetic_order": "none", "formation_energy_with_spin_orbit_eV_per_atom": -0.04, "band_gap_with_spin_orbit_eV": 0.0, "states_at_fermi_level_with_spin_orbit_per_eV_per_atom": 0.26, "dimensions_of_bonding": 3, "is_polar": false, "nearest_neighbours_Å": {"Ir–Ge": 2.48, "Ir–Sn": 2.71}, "neighbours": {"Ir": "2 Ge at 2.48 and 2.56 Å and 6 Sn at 2.71 to 2.84 Å", "Sn1": "2 Ir at 2.72 and 2.84 Å, 8 Sn at 3.06 to 3.53 Å and 1 Ge at 3.23 Å", "Sn2": "2 Ir at 2.71 and 2.81 Å, 3 Ge (1 at 2.96, 1 at 3.36 and 1 at 3.48 Å) and 5 Sn at 3.06 to 3.51 Å", "Ge": "2 Ir at 2.48 and 2.56 Å, 1 Ge at 2.76 Å and 7 Sn at 2.96 to 3.48 Å"}, "lowest_mixture_of_other_formulas": [{"formula": "IrSn2", "space_group": "Fm-3m", "share_of_atoms": 0.6, "formation_energy_eV_per_atom": -0.298, "structure_is_from": "the Materials Project"}, {"formula": "Ge", "share_of_atoms": 0.2}, {"formula": "Sn", "share_of_atoms": 0.2}], "energy_above_that_mixture_meV_per_atom": 131}, "structure": {"cell": {"a": 10.467, "b": 8.504, "c": 6.389, "beta": 127.81}, "sites": [["Ir", "4i", 0.2366, 0, 0.1161], ["Sn", "4i", 0.4464, 0, 0.6784], ["Sn", "8j", 0.2286, 0.1915, 0.7501], ["Ge", "4i", 0.0562, 0, 0.2601]], "relaxed_in": "r²SCAN", "before_relaxation": {"source": "a calculated one from the Alexandria database", "space_group": "C2/m", "cell": {"a": 10.508, "b": 8.605, "c": 6.436, "beta": 127.48}, "sites": [["Ir", "4i", 0.2359, 0, 0.1134], ["Sn", "4i", 0.4462, 0, 0.6809], ["Sn", "8j", 0.2208, 0.1935, 0.7424], ["Ge", "4i", 0.0565, 0, 0.2604]]}}, "notes_on_the_results": {"notes": ["No lower state came from starting with parallel or opposed spins.", "Its electrons could fill whole bands, but these overlap the next by at least 0.83 eV."]}, "run_times": {"relaxation_and_ground_state": ["The learned potential PET-MAD, first guess at the structure, which DFT may not use (10 atoms): 16 s on 4 vCPUs (AMD EPYC).", "r²SCAN single point, 2 runs (10 atoms): 13 s (45 k-points, spin-polarised) and 25 s (144 k-points, light settings) on 4 vCPUs.", "r²SCAN single point, 8 runs: from 10 s (10 atoms, 384 k-points) to 15 s (20 atoms, 72 k-points, spin-polarised, light settings) on 16 vCPUs, summing to 96 s.", "r²SCAN relaxation (10 atoms, 192 k-points, 6 steps): 15 s on 16 vCPUs (AMD EPYC).", "r²SCAN single point with band energies (10 atoms, 192 k-points, bands at 283 k-points): 26 s on 16 vCPUs (AMD EPYC).", "r²SCAN single point with density of states (10 atoms, 100 k-points, 800-point k-mesh for the density of states): 12 s on 16 vCPUs (AMD EPYC).", "r²SCAN+SOC single point with density of states (10 atoms, 100 k-points, 800-point k-mesh for the density of states): 35 s on 16 vCPUs (AMD EPYC).", "Together these used 53 vCPU-minutes."]}}